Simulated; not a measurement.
{"formula": "TaMn3", "space_group": "P3m1", "property": "electric field gradients and quadrupole couplings", "method": {"name": "r²SCAN", "program": "dft", "known_error": "In our tests on 74 crystals, none a known magnet or with a U, 83 quadrupole couplings lay typically 10% from the measured ones, but small ones can be far off, and in four salts with nearly degenerate d orbitals Fe's Mössbauer splittings were mostly 1.6 to 3 times too large."}, "notes": ["The gradients are for atoms at rest. Vzz is the tensor's principal value of largest size. A coupling is the size of eQVzz/h, for the isotope's tabulated quadrupole moment Q (Stone, IAEA, INDC(NDS)-0833, 2021). A site's number counts its element's sites in the structure's order.", "Spin–orbit coupling is left out, which can move the gradients at and beside Ta. In our tests it moved some heavy elements' by next to nothing, and Bi's in Bi₂Se₃ by over half.", "The remaining notes are on the crystal's structure and ground state.", "r²SCAN can give a metal moments that are too large, or that the real one lacks, and can choose the wrong order.", "r²SCAN's large moments on Mn made several metals' volumes over 5% too large in our tests."], "caution": "Some of these results are doubtful; see the notes after them.", "structure": {"cell": {"a": 4.95, "c": 7.933}, "sites": [["Ta", "1a", 0, 0, 0], ["Ta", "1a", 0, 0, 0.3623], ["Ta", "1b", "1/3", "2/3", 0.5069], ["Mn", "1b", "1/3", "2/3", 0.8663], ["Mn", "1c", "2/3", "1/3", 0.4319], ["Mn", "1c", "2/3", "1/3", 0.9317], ["Mn", "3d", 0.4948, 0.5052, 0.1815], ["Mn", "3d", 0.839, 0.161, 0.6842]], "relaxed_in": "r²SCAN", "starting_structure": "a calculated one, made by putting other elements into a structure from the Materials Project or the Crystallography Open Database and relaxing it with the learned potential PET-OMat"}, "values": {"sites": {"Ta1": {"Vzz_1e21_V_per_m2": -14.2, "asymmetry": 0.09, "isotope": "181Ta", "quadrupole_coupling_size_MHz": 1085, "highest_NQR_line_MHz": 232}, "Ta2": {"Vzz_1e21_V_per_m2": -8.0, "asymmetry": 0.97, "isotope": "181Ta", "quadrupole_coupling_size_MHz": 613, "highest_NQR_line_MHz": 118}, "Ta3": {"Vzz_1e21_V_per_m2": -7.57, "asymmetry": 0.28, "isotope": "181Ta", "quadrupole_coupling_size_MHz": 580, "highest_NQR_line_MHz": 123}, "Mn1": {"Vzz_1e21_V_per_m2": 0.83, "asymmetry": 0.38, "Vzz_axis": "at right angles to c", "isotope": "55Mn", "quadrupole_coupling_size_MHz": 6.66, "highest_NQR_line_MHz": 1.94}, "Mn2": {"Vzz_1e21_V_per_m2": -3.37, "asymmetry": 0.55, "Vzz_axis": "at 40° to its shortest bond (to Mn)", "isotope": "55Mn", "quadrupole_coupling_size_MHz": 26.9, "highest_NQR_line_MHz": 7.66}, "Mn3": {"Vzz_1e21_V_per_m2": -3.25, "asymmetry": 0.47, "Vzz_axis": "at 43° to its shortest bond (to Mn)", "isotope": "55Mn", "quadrupole_coupling_size_MHz": 25.9, "highest_NQR_line_MHz": 7.47}, "Mn4": {"Vzz_1e21_V_per_m2": 1.17, "asymmetry": 0.4, "isotope": "55Mn", "quadrupole_coupling_size_MHz": 9.33, "highest_NQR_line_MHz": 2.72}, "Mn5": {"Vzz_1e21_V_per_m2": 2.21, "asymmetry": 0.79, "isotope": "55Mn", "quadrupole_coupling_size_MHz": 17.7, "highest_NQR_line_MHz": 4.83}}}, "ground_state": {"method": "r²SCAN", "program": "dft", "energy_above_hull_meV_per_atom": 27, "magnetic_order": "antiferromagnetic"}, "notes_on_the_results": {"notes": ["By Löwdin's projections, Mn2's d orbitals hold 5.72 electrons, and dxy + dx²−y² − (dxz + dyz)/2 − dz² is −0.09, with z along the axis of Vzz; Mn3's d orbitals hold 5.75 electrons, and dxy + dx²−y² − (dxz + dyz)/2 − dz² is −0.05, with z along the axis of Vzz; Mn5's d orbitals hold 5.79 electrons, and dxy + dx²−y² − (dxz + dyz)/2 − dz² is +0.03, with z along the axis of Vzz. These counts move charge from anions to cations, so they compare only between sites with like neighbours, and to about 0.03 electron. A positive imbalance makes Vzz more positive, but uneven p orbitals, which aren't counted, often outweigh it.", "At Ta1, Ta2 and Ta3, a coarser mesh of k-points may change the gradient by up to a quarter, or by 0.04 × 10²¹ V/m² where it is small.", "The gradients are those of the magnetic state, whose order, uneven filling of the orbitals or slight distortion can give a site a gradient or an asymmetry that the structure's symmetry forbids. Where it makes a site's atoms differ, the largest is given. Vzz runs from +1.34 to +2.21 at Mn5. An NQR line leaves out the hyperfine field of that order, which would split it.", "Where the asymmetry is near 1, Vzz's sign and axis say little.", "The remaining notes are on the crystal's structure and ground state.", "In its magnetic order, a distortion strains the crystal by up to 1.5% and shifts atoms by up to 0.09 Å, which is averaged out in the structure that is given."]}, "run_times": {"this_property": ["r²SCAN single point with electric field gradients, 2 runs (24 atoms, spin-polarised): 2.4 min (280 k-points) and 6.6 min (560 k-points) on 16 vCPUs (AMD EPYC).", "r²SCAN single point (24 atoms, 280 k-points, spin-polarised): 3.1 min on 16 vCPUs (AMD EPYC).", "Together these used 3.2 vCPU-hours."]}}